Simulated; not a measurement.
{"formula": "Fe4IrAl5", "space_group": "Pmmm", "property": "relaxed structure and formation energy", "method": {"name": "r²SCAN", "program": "dft", "known_error": "On magnetic metals in our tests, it missed measured formation enthalpies by 0.08 eV per atom and volumes by 2% on average. Its competing phases and elements may have used any of our builds. Put on one zero, their energies agreed within 0.13 meV per atom in nine of ten, but about one magnetic run in fifty ended in another state."}, "notes": ["A learned potential took the relaxation's first steps, and DFT finished it. No distortion of lower symmetry was looked for, except any that an order of spins or orbitals brings, so the crystal may be unstable against one.", "The values with spin–orbit coupling rest on a further run, with no atom moved and the spins started along c. All the others leave it out.", "The hull is built from a list of measured and predicted phases of these elements, in the same method. Most of those were relaxed by a learned potential and then loosely by DFT, which in a few left the potential's cell as it was.", "In our tests the cohesive energies of 22 transition metals missed by 0.4 eV per atom on average, and a compound carries its elements' errors in proportion.", "The states at the Fermi level are averaged over about 0.1 eV.", "A label such as Fe1 counts that element's sites, in the structure's order.", "The formation energy is relative to ferromagnetic bcc Fe, fcc Ir and fcc Al.", "r²SCAN puts the magnetic metals Cr, Fe and Co too low in energy beside many of their compounds, so one that has been made can seem unstable, most of all where that element is among its competing phases. In our tests, the formation energies of CoSb, Co₂P, Zr₂Co, HfCo₂, FeGe, FeSi and Cr₃Si lay about 0.1 to 0.2 eV per atom above measured ones, but those of Pt's alloys with Cr or Fe (CrPt₃, FePt, FePt₃ and Fe₃Pt) lay about as far below.", "r²SCAN can give a metal moments that are too large, or that the real one lacks, and can choose the wrong order."], "values": {"formation_energy_eV_per_atom": -0.36, "energy_above_hull_meV_per_atom": 76, "cohesive_energy_eV_per_atom": 4.73, "band_gap_eV": 0.0, "states_at_fermi_level_per_eV_per_atom": 0.27, "unenhanced_sommerfeld_coefficient_mJ_per_K2_per_mol_of_atoms": 0.64, "density_g_per_cm3": 7.24, "volume_Å3_per_atom": 12.63, "magnetic_order": "antiferromagnetic", "kind_of_order_is_decided_in_this_method": true, "net_moment_μB_per_formula_unit": 0.0, "formation_energy_with_spin_orbit_eV_per_atom": -0.355, "band_gap_with_spin_orbit_eV": 0.0, "states_at_fermi_level_with_spin_orbit_per_eV_per_atom": 0.26, "dimensions_of_bonding": 3, "is_polar": false, "nearest_neighbours_Å": {"Fe–Al": 2.48, "Ir–Al": 2.61}, "neighbours": {"Fe1": "8 Al (4 at 2.48 and 4 at 2.59 Å), 3 Fe (1 at 2.51 and 2 at 2.94 Å) and 1 Ir at 2.92 Å", "Fe2": "8 Al (4 at 2.50 and 4 at 2.58 Å) and 4 Fe (1 at 2.51, 1 at 2.86 and 2 at 2.94 Å)", "Ir": "8 Al at 2.61 Å, 2 Fe at 2.92 Å and 2 Ir at 2.94 Å", "Al1": "8 Fe at 2.58 Å and 4 Al (2 at 2.71 and 2 at 2.94 Å)", "Al2": "4 Fe at 2.59 Å, 4 Ir at 2.61 Å and 4 Al (1 at 2.67, 2 at 2.94 and 1 at 2.95 Å)", "Al3": "8 Fe (4 at 2.48 and 4 at 2.50 Å) and 2 Al at 2.67 and 2.71 Å"}, "lowest_mixture_of_other_formulas": [{"formula": "Fe2Al", "space_group": "P-3m1", "share_of_atoms": 0.51, "formation_energy_eV_per_atom": -0.227, "structure_is_from": "Alexandria"}, {"formula": "Ir2Al5", "space_group": "P6_3/mmc", "share_of_atoms": 0.35, "formation_energy_eV_per_atom": -0.814, "structure_is_by_analogy": true}, {"formula": "Fe3Al4", "space_group": "C2/m", "share_of_atoms": 0.14, "formation_energy_eV_per_atom": -0.251, "structure_is_by_analogy": true}], "energy_above_that_mixture_meV_per_atom": 76}, "structure": {"cell": {"a": 2.942, "b": 3.131, "c": 13.718}, "sites": [["Fe", "2q", 0, 0, 0.2127], ["Fe", "2q", 0, 0, 0.3958], ["Ir", "1a", 0, 0, 0], ["Al", "1h", 0.5, 0.5, 0.5], ["Al", "2t", 0.5, 0.5, 0.1075], ["Al", "2t", 0.5, 0.5, 0.3024]], "relaxed_in": "r²SCAN", "before_relaxation": {"source": "a calculated one from the Alexandria database", "space_group": "P4/mmm", "cell": {"a": 2.915, "c": 14.411}, "sites": [["Fe", "2g", 0, 0, 0.2071], ["Fe", "2g", 0, 0, 0.4015], ["Ir", "1a", 0, 0, 0], ["Al", "1d", 0.5, 0.5, 0.5], ["Al", "2h", 0.5, 0.5, 0.1093], ["Al", "2h", 0.5, 0.5, 0.3032]]}}, "notes_on_the_results": {"notes": ["The crystal's relaxation began in space group P4/mmm with 10 atoms in the primitive cell, and didn't keep that symmetry.", "Another structure of this formula, one from Alexandria in space group P4/mmm, lies 4 meV per atom above the crystal, which counts as a tie, and has nearly the same volume.", "It has no gap, as the valence and conduction bands overlap, by at least 0.44 eV.", "With spin–orbit coupling it has no gap, as the valence and conduction bands overlap by at least 0.40 eV. Without it there is none, as they overlap by at least 0.44 eV. The two overlaps come from different k-points, so a change in them needn't all be the coupling's."]}, "run_times": {"relaxation_and_ground_state": ["The learned potential PET-OMat, first guess at the structure, which DFT may not use (10 atoms): 9 s on 4 vCPUs (AMD EPYC).", "r²SCAN single point, 29 runs: from 7 s (10 atoms, 288 k-points, light settings) to 76 s (10 atoms, 288 k-points, spin-polarised, light settings) on 4 vCPUs (AMD EPYC), summing to 11 min.", "r²SCAN single point, 17 runs (spin-polarised): from 9 s to 37 s (both of those: 20 atoms, 144 k-points, light settings) on 16 vCPUs (AMD EPYC), summing to 4.1 min.", "r²SCAN relaxation, 10 runs (spin-polarised): from 9 s (10 atoms, 288 k-points, 2 steps) to 72 s (20 atoms, 160 k-points, 15 steps) on 16 vCPUs (AMD EPYC), summing to 4.3 min.", "r²SCAN single point, 3 runs (20 atoms, 144 k-points, spin-polarised, light settings): 31 s to 3.6 min each on 4 vCPUs (AMD EPYC), summing to 4.7 min.", "r²SCAN single point with band energies, 3 runs (20 atoms, 432 k-points, spin-polarised): from 36 s (bands at 46 k-points) to 56 s (bands at 181 k-points) on 16 vCPUs (AMD EPYC), summing to 2.1 min.", "r²SCAN single point with density of states (20 atoms, 135 k-points, 1,080-point k-mesh for the density of states, spin-polarised): 25 s on 16 vCPUs (AMD EPYC).", "r²SCAN+SOC single point with density of states (20 atoms, 135 k-points, 1,080-point k-mesh for the density of states): 2.0 min on 16 vCPUs (AMD EPYC).", "r²SCAN+SOC single point with band energies (20 atoms, 135 k-points, bands at 16 k-points): 44 s on 16 vCPUs (AMD EPYC).", "Together these used 4.7 vCPU-hours."]}}